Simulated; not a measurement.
{"formula": "Sr3CoScO6", "space_group": "R-3c", "property": "relaxed structure and formation energy", "method": {"name": "r²SCAN+U (U = 2.3 eV on Co)", "program": "dft", "known_error": "On oxides and halides with a U in our tests, it missed measured formation enthalpies by 0.03 eV per atom and volumes by 1% on average. Its competing phases and elements may have used any of our builds. Put on one zero, their energies agreed within 0.13 meV per atom in nine of ten, but about one magnetic run in fifty ended in another state."}, "notes": ["A learned potential took the relaxation's first steps, and DFT finished it. No distortion of lower symmetry was looked for, except any that an order of spins or orbitals brings, so the crystal may be unstable against one.", "The hull is built from a list of measured and predicted phases of these elements, in the same method. Most of those were relaxed by a learned potential and then loosely by DFT, which in a few left the potential's cell as it was.", "The energies of the metals with a U, and of O₂, F₂ and Cl₂, each have a shift that is fitted to measured formation enthalpies.", "Our list of phases has no other structure of this formula, so none was compared.", "In a compound of low-spin Fe, Co or Ni without moments, the gap in r²SCAN+U can be too wide as well as too narrow."], "values": {"formation_energy_eV_per_atom": -2.94, "energy_above_hull_meV_per_atom": 0, "band_gap_eV": 3.23, "gap_is_direct": false, "least_direct_gap_eV": 3.24, "density_g_per_cm3": 5.36, "volume_Å3_per_atom": 13.04, "magnetic_order": "none", "dimensions_of_bonding": 3, "is_polar": false, "nearest_neighbours_Å": {"Co–O": 1.96, "Sc–O": 2.13, "Sr–O": 2.5}, "neighbours": {"Sr": "8 O at 2.50 to 2.68 Å", "Co": "6 O at 1.96 Å [CoO₆ octahedron, angles 86 to 94°]", "Sc": "6 O at 2.13 Å [ScO₆ trigonal prism]", "O": "1 Co at 1.96 Å, 1 Sc at 2.13 Å (Co–O–Sc 82°) and 4 Sr at 2.50 to 2.68 Å"}, "shortest_distances_of_other_pairs_Å": {"Co–Sc": 2.69, "Sr–Co": 3.18, "Sr–Sr": 3.54, "Sr–Sc": 3.54}, "lowest_mixture_of_other_formulas": [{"formula": "Sr6Co3ScO12", "space_group": "R32", "share_of_atoms": 0.667, "formation_energy_eV_per_atom": -2.612, "structure_is_by_analogy": true}, {"formula": "SrSc2O4", "space_group": "Pnma", "share_of_atoms": 0.212, "formation_energy_eV_per_atom": -3.732, "structure_is_from": "the Materials Project"}, {"formula": "SrO", "space_group": "Fm-3m", "share_of_atoms": 0.121, "formation_energy_eV_per_atom": -3.05, "structure_is_from": "the Materials Project"}], "energy_above_that_mixture_meV_per_atom": -37}, "structure": {"cell": {"a": 9.62, "c": 10.743}, "sites": [["Sr", "18e", 0.3685, 0, 0.25], ["Co", "6b", 0, 0, 0], ["Sc", "6a", 0, 0, 0.25], ["O", "36f", 0.02, 0.1687, 0.3869]], "relaxed_in": "r²SCAN+U (U = 2.3 eV on Co)", "before_relaxation": {"source": "a guess, made by putting other elements into another crystal's structure, and relaxing or resizing it with learned potentials", "space_group": "R-3c", "cell": {"a": 9.636, "c": 10.744}, "sites": [["Sr", "18e", 0.3693, 0, 0.25], ["Co", "6b", 0, 0, 0], ["Sc", "6a", 0, 0, 0.25], ["O", "36f", 0.0205, 0.1689, 0.3871]]}}, "notes_on_the_results": {"notes": ["Through its 8 O, Sr shares faces with 4 Sr and 2 Co, edges with 4 Sr and 3 Sc, and corners with 4 Sr, 2 Co and 2 Sc. Through its 6 O, Co shares faces with 6 Sr and 2 Sc, and corners with 6 Sr. Through its 6 O, Sc shares faces with 2 Co, edges with 9 Sr, and corners with 6 Sr.", "The formation energy is relative to fcc Sr (ferromagnetic in r²SCAN, unlike the real metal; the moments lower that metal by about 8 meV per Sr atom), Co's fitted energy, hcp Sc (ferromagnetic in r²SCAN, unlike the real metal; the moments lower that metal by about 40 meV per Sc atom) and O₂'s fitted energy.", "The relaxed crystal is itself among the listed phases, one built by analogy with a form of Sr₃NiScO₆.", "This is the lowest state found from six collinear starts. With the two compared states relaxed and with the full k-points, this state lies 720 meV per Co below parallel spins. Of the final runs with clear moments, the lowest is antiferromagnetic, with moments of up to 3.0 μB, and lies 689 meV per Co above the ground state.", "Occupations of the d shells' natural orbitals, out of 1 for each spin, with U = 2.3 eV on Co: Co, 0.99 × 2, 0.98, 0.35 × 2 in both spins.", "A run that starts from free atoms' orbitals, with high parallel spins, ends instead in another insulating state with moments of 3.0 μB. That lies 90 meV per atom above the lowest state that a search of the orbitals finds, with both on a starting guess that a learned potential had relaxed and DFT hadn't.", "The band gap is indirect, from Γ to a point near k = (0.46, 0, 0.24). The least direct gap lies at Γ. Here k is in the reciprocal axes of the conventional cell."]}, "run_times": {"relaxation_and_ground_state": ["The learned potential PET-OMat, first guess at the structure, which DFT may not use (22 atoms): 8 s on 4 vCPUs (AMD EPYC).", "r²SCAN+U single point, 7 runs (22 atoms): from 8 s (3×3×3 k-mesh, light settings) to 26 s (54 k-points, spin-polarised, light settings) on 4 vCPUs (AMD EPYC), summing to 2.5 min.", "r²SCAN+U single point, 6 runs (spin-polarised): from 9 s (22 atoms, 54 k-points, light settings) to 1.7 min (44 atoms, 72 k-points) on 16 vCPUs (AMD EPYC), summing to 4.0 min.", "r²SCAN+U search for the lowest filling of the orbitals, 2 runs (22 atoms, 3×3×3 k-mesh, spin-polarised, light settings): 8.6 to 16 min each on 4 vCPUs (AMD EPYC).", "r²SCAN+U relaxation, 3 runs: from 14 s (22 atoms, 54 k-points, 5 steps) to 3.7 min (44 atoms, 16 k-points, spin-polarised, 17 steps) on 16 vCPUs (AMD EPYC), summing to 4.2 min.", "r²SCAN+U single point with band energies, 2 runs (22 atoms, 128 k-points): 11 s (bands at 26 k-points) and 14 s (bands at 43 k-points) on 16 vCPUs (AMD EPYC).", "r²SCAN+U single point with band energies (22 atoms, 128 k-points, bands at 12 k-points): 20 s on 4 vCPUs (AMD EPYC).", "Together these used 4.1 vCPU-hours."]}}